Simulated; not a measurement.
{"formula": "La2PdPt3P4", "space_group": "P-4m2", "property": "plasma frequency and Fermi velocity", "method": {"name": "r²SCAN", "program": "The DFT code and BoltzTraP2 26.3.1", "known_error": "In our tests on 28 metals, its plasma frequencies missed the measured ones by 13% in the median and were mostly too high, most of all in the magnets Fe and FeSn, at 1.7 and 2.6 times the measured."}, "notes": ["BoltzTraP2 interpolated the bands from 720 irreducible k-points. The sums over the Fermi surface are at 300 K, without spin–orbit coupling. The plasma frequency is Drude's, unscreened. All electrons are taken to have one mean free path λ, which isn't calculated. Correlations that make electrons heavier are left out."], "values": {"plasma_frequency_eV": 3.76, "rms_fermi_velocity_1e5_m_per_s": 6.29, "resistivity_times_mean_free_path_1e-16_ohm_m2": 22.6, "lowest_plasma_frequency_eV": 2.65, "highest_plasma_frequency_eV": 4.21, "resistivity_times_mean_free_path_along_best_axis_1e-16_ohm_m2": 17.8, "resistivity_times_mean_free_path_along_worst_axis_1e-16_ohm_m2": 50.0}, "structure": {"cell": {"a": 4.351, "c": 9.524}, "sites": [["La", "2g", 0, 0.5, 0.2518], ["Pd", "1a", 0, 0, 0], ["Pt", "1b", 0.5, 0.5, 0], ["Pt", "2g", 0, 0.5, 0.6108], ["P", "1c", 0.5, 0.5, 0.5], ["P", "1d", 0, 0, 0.5], ["P", "2g", 0, 0.5, 0.8667]], "relaxed_in": "r²SCAN", "starting_structure": "a calculated one from the Alexandria database"}, "ground_state": {"method": "r²SCAN", "program": "dft", "energy_above_hull_meV_per_atom": 59, "magnetic_order": "none"}, "notes_on_the_results": {"notes": ["The plasma frequency is 4.21 eV in the ab plane and 2.65 along c, with a root mean square of 3.76. On their own k-mesh, these sums have 0.25 states per eV and atom at the Fermi level.", "The resistivity times λ is 17.8 × 10⁻¹⁶ Ω m² in the ab plane and 50.0 along c, with a harmonic mean of 22.6."]}, "run_times": {"this_property": ["r²SCAN single point with band energies (10 atoms, 256 k-points, bands at 50 k-points): 23 s on 4 vCPUs (AMD EPYC).", "r²SCAN single point with band energies, 6 runs (10 atoms, 256 k-points): from 15 s (bands at 126 k-points) to 31 s (bands at 320 k-points) on 16 vCPUs (AMD EPYC), summing to 2.4 min.", "BoltzTraP2, band interpolation and Boltzmann transport, 4 runs (10 atoms): from 2 s (4 bands, 50 irreducible k-points) to 7 s (5 bands, 720 irreducible k-points) on 4 vCPUs (AMD EPYC), summing to 18 s.", "Together these used 41 vCPU-minutes."]}}